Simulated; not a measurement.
{"formula": "Y3NiAl3Si2", "space_group": "P-62m", "property": "relaxed structure and formation energy", "method": {"name": "r²SCAN", "program": "dft", "known_error": "On alloys and other crystals with few anions or none in our tests, it missed measured formation enthalpies by 0.05 eV per atom and volumes by 1.5% on average. Its competing phases and elements may have used one too. Put on one zero, their energies agreed within 0.13 meV per atom in nine of ten, but about one magnetic run in fifty ended in another state."}, "notes": ["A learned potential took the relaxation's first steps, and DFT finished it. No distortion of lower symmetry was looked for, except any that an order of spins or orbitals brings, so the crystal may be unstable against one.", "The hull is built from a list of measured and predicted phases of these elements, in the same method. Most of those were relaxed by a learned potential and then loosely by DFT, which in a few left the potential's cell as it was.", "In our tests the cohesive energies of 22 transition metals missed by 0.4 eV per atom on average, and a compound carries its elements' errors in proportion.", "The states at the Fermi level are averaged over about 0.1 eV.", "The formation energy is relative to hcp Y (ferromagnetic in r²SCAN, unlike the real metal; the moments lower that metal by about 40 meV per Y atom), ferromagnetic fcc Ni, fcc Al and diamond Si.", "Our list of phases has no other structure of this formula, so none was compared."], "values": {"formation_energy_eV_per_atom": -0.763, "energy_above_hull_meV_per_atom": 0, "cohesive_energy_eV_per_atom": 4.89, "band_gap_eV": 0.0, "states_at_fermi_level_per_eV_per_atom": 0.4, "unenhanced_sommerfeld_coefficient_mJ_per_K2_per_mol_of_atoms": 0.94, "density_g_per_cm3": 4.54, "volume_Å3_per_atom": 18.82, "magnetic_order": "none", "dimensions_of_bonding": 3, "is_polar": false, "nearest_neighbours_Å": {"Ni–Al": 2.62, "Al–Si": 2.7, "Y–Ni": 2.78}, "neighbours": {"Y": "1 Ni at 2.78 Å, 4 Si at 2.94 Å, 6 Al (4 at 3.19 and 2 at 3.24 Å) and 4 Y at 3.60 Å", "Ni": "6 Al at 2.62 Å and 3 Y at 2.78 Å", "Al": "2 Ni at 2.62 Å, 2 Si at 2.70 Å, 2 Al at 2.75 Å and 6 Y (4 at 3.19 and 2 at 3.24 Å)", "Si": "3 Al at 2.70 Å and 6 Y at 2.94 Å"}, "shortest_distances_of_other_pairs_Å": {"Si–Si": 3.95}, "lowest_mixture_of_other_formulas": [{"formula": "YNiAl3", "space_group": "Pnma", "share_of_atoms": 0.556, "formation_energy_eV_per_atom": -0.63, "structure_is_from": "the Materials Project"}, {"formula": "YSi", "space_group": "Cmcm", "share_of_atoms": 0.444, "formation_energy_eV_per_atom": -0.9, "structure_is_from": "the Materials Project"}], "energy_above_that_mixture_meV_per_atom": -14}, "structure": {"cell": {"a": 6.848, "c": 4.17}, "sites": [["Y", "3f", 0.4066, 0, 0], ["Ni", "1a", 0, 0, 0], ["Al", "3g", 0.7685, 0, 0.5], ["Si", "2d", "1/3", "2/3", 0.5]], "relaxed_in": "r²SCAN", "before_relaxation": {"source": "a calculated one from the Open Quantum Materials Database", "space_group": "P-62m", "cell": {"a": 6.87, "c": 4.163}, "sites": [["Y", "3f", 0.4071, 0, 0], ["Ni", "1a", 0, 0, 0], ["Al", "3g", 0.7676, 0, 0.5], ["Si", "2d", "1/3", "2/3", 0.5]]}}, "notes_on_the_results": {"notes": ["The relaxed crystal is itself among the listed phases, one from OQMD.", "No lower state came from starting with parallel or opposed spins. The first, coarse run had moments, which died in the relaxation."]}, "run_times": {"relaxation_and_ground_state": ["The learned potential PET-OMat, first guess at the structure, which DFT may not use (9 atoms): 10 s on 4 vCPUs (Intel Xeon).", "r²SCAN single point, 10 runs: from 8 s (9 atoms, 225 k-points, light settings) to 25 s (18 atoms, 5×5×5 k-mesh, spin-polarised, light settings) on 4 vCPUs (AMD EPYC), summing to 2.5 min.", "r²SCAN single point, 2 runs (18 atoms, spin-polarised, light settings): 25 s (180 k-points) and 25 s (162 k-points) on 16 vCPUs (AMD EPYC).", "r²SCAN relaxation, 3 runs (9 atoms): from 14 s (768 k-points, 4 steps) to 21 s (324 k-points, spin-polarised, 5 steps) on 16 vCPUs (AMD EPYC), summing to 52 s.", "r²SCAN single point with band energies (9 atoms, 360 k-points, bands at 134 k-points): 10 s on 16 vCPUs (AMD EPYC).", "Together these used 41 vCPU-minutes."]}}